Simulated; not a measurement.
{"formula": "EuNiIO6", "space_group": "P312", "property": "Bader charges", "method": {"name": "r²SCAN, with Bader's analysis of the density", "program": "our DFT code", "known_error": "In our tests on over 100 crystals, our DFT code's and VASP's mean charges of an element differed by 0.01 e in the median, and by about 0.3 e at most, in perchlorates, where our DFT code's match a calculation with all the electrons."}, "notes": ["A Bader charge is not an oxidation state: in a salt it's usually smaller, and in an alloy it also counts how the atoms share the space.", "Our own script averages the atoms' charges, and gives any maximum of the density on a bond between two like atoms of a non-metal or metalloid to those atoms.", "Electrons between the atoms, as in an electride, count as an atom's unless the density has a maximum there.", "The values leave out spin–orbit coupling.", "The remaining notes are on the crystal's structure and ground state.", "r²SCAN can make the volume of a compound of divalent Eu 5% too small. It also binds trivalent Eu too weakly, by about 0.6 eV for each Eu atom beyond its usual error, in our test against measurement.", "r²SCAN can give a metal moments that are too large, or that the real one lacks, and can choose the wrong order."], "caution": "The crystal's structure or ground state is in some doubt; see the notes after the results.", "values": {"mean_charges_e": {"Eu": 2.15, "Ni": 1.37, "I": 3.63, "O": -1.19}, "mean_basin_volumes_Å3": {"Eu": 16.3, "Ni": 8.4, "I": 8.4, "O": 13.7}}, "structure": {"cell": {"a": 5.136, "c": 5.04}, "sites": [["Eu", "1a", 0, 0, 0], ["Ni", "1d", "1/3", "2/3", 0.5], ["I", "1f", "2/3", "1/3", 0.5], ["O", "6l", 0.3761, 0.0199, 0.7121]], "relaxed_in": "r²SCAN", "starting_structure": "a guess, made by putting other elements into another crystal's structure, and relaxing or resizing it with learned potentials"}, "ground_state": {"method": "r²SCAN", "program": "our DFT code", "energy_above_hull_meV_per_atom": 0, "magnetic_order": "ferromagnetic", "kind_of_order_is_decided_in_this_method": false}, "notes_on_the_results": {"notes": ["The remaining notes are on the crystal's structure and ground state.", "Its Eu has a moment of about 6 μB, which marks it as trivalent, or nearly so. The real trivalent ion has no moment in its ground state, since its orbital moment, which is left out here, cancels its spin. r²SCAN also puts its one empty majority-spin 4f level at or just above the Fermi level, which closes any real gap or makes it far too narrow.", "The magnetic order is undecided, since the lowest states are too close to rank with confidence.", "A distortion to a lower symmetry strains the crystal by up to 0.9% and shifts atoms by up to 0.02 Å, which is averaged out in the structure that is given.", "r²SCAN puts europium's filled 4f states too high, which often closes a gap, and then makes its magnetic order unreliable. In that functional the crystal's electrons nearly fill whole bands, so the real one may well be a semiconductor."]}, "run_times": {"this_property": ["Our DFT code, r²SCAN single point with Bader charges (9 atoms, 800 k-points, spin-polarised): 3.5 min on 16 vCPUs (Intel Xeon)."]}}